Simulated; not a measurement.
{"formula": "Sc4SeS5", "space_group": "C2/m", "property": "phonon spectrum", "method": {"name": "harmonic phonons by finite displacements in r²SCAN", "program": "The DFT code for the forces and phonopy 4.13 for the interpolation, with our own scripts for the force constants and sums", "known_error": "In our tests of r²SCAN on insulators without moments, the highest optical frequency at Γ, without any longitudinal shift, was typically 1.3% from the measured one (91 crystals) and the entropy at 298 K 1.2% (62), with nine in ten within about 6 and 4%, but one soft polar mode was 30% too low."}, "notes": ["The force constants are from frozen waves at 6 distinct wavevectors, on a superlattice that is at least 7 Å across.", "The LO–TO splitting is from Born charges and ε∞ found by perturbation theory with r²SCAN.", "The optical frequencies at Γ are without the shift of the longitudinal modes.", "On a superlattice under 10 Å across the displacements may be off by 5% or more, since it has few of the long waves on which they rest.", "The sums over the modes are given whether or not the crystal survives to each temperature, and leave out anharmonicity and thermal expansion.", "An instability between the calculated wavevectors could be missed, as could a weak one to a uniform strain.", "The Debye temperature is that of a Debye spectrum with the same mean frequency, and can lie far from the usual one, which rests on the sound waves.", "The dispersion's lines are in the reciprocal axes of the conventional cell, and run from Γ up to the wave that doubles the primitive cell. A point with * is interpolated, which is least sure for the lowest branches, and can make a real mode imaginary. At ζ = 0 the longitudinal modes have their shift for that direction. On a superlattice under 10 Å across, a low mode with * can be off by half or more, as one was in our test of HfVGe.", "Wavevectors q are in the reciprocal axes of the conventional cell."], "caution": "The crystal's structure or ground state is in some doubt; see the notes after the results.", "values": {"has_imaginary_modes": false, "highest_frequency_cm-1": 426, "optical_frequencies_at_gamma_cm-1": [94, 98, 100, 108, 121, 126, 151, 155, 158, 172, 190, 193, 198, 212, 243, 246, 251, 258, 258, 278, 291, 294, 301, 322, 336, 343, 356], "highest_longitudinal_frequency_at_gamma_cm-1": 426, "frequencies_at_zone_boundary_cm-1": {"q = (1, 0, 1/2)": [37, 79, 81, 86, 102, 121, 122, 124, 133, 138, 153, 167, 171, 190, 191, 192, 204, 246, 247, 249, 249, 258, 270, 279, 306, 306, 356, 358, 380, 405], "q = (0, 0, 1/2)": [44, 55, 70, 80, 95, 114, 117, 117, 135, 138, 161, 168, 171, 191, 192, 192, 224, 245, 247, 249, 258, 258, 274, 292, 292, 333, 345, 351, 358, 366], "q = (1, 0, 0)": [48, 51, 67, 80, 96, 102, 110, 134, 138, 150, 158, 158, 164, 176, 191, 192, 210, 245, 246, 247, 251, 258, 276, 281, 312, 313, 337, 352, 387, 399], "q = (1/2, 1/2, 0)": [97, 113, 117, 120, 131, 134, 143, 152, 155, 170, 173, 178, 198, 204, 204, 210, 213, 237, 238, 263, 268, 276, 276, 283, 298, 304, 316, 330, 345, 347], "q = (1/2, 1/2, 1/2)": [103, 106, 117, 117, 129, 135, 141, 159, 165, 167, 176, 193, 197, 205, 207, 214, 227, 236, 242, 257, 261, 267, 274, 283, 300, 307, 314, 327, 337, 338]}, "dispersion_cm-1": {"(ζ, 0, 0)": {"ζ = 0": [0, 0, 0, 94, 99, 100, 108, 121, 126, 151, 158, 159, 179, 190, 193, 198, 213, 243, 246, 251, 258, 262, 278, 294, 301, 319, 334, 343, 356, 423], "ζ = 1/2*": [26, 33, 63, 85, 88, 102, 109, 123, 136, 150, 158, 159, 172, 190, 190, 193, 211, 244, 246, 250, 256, 258, 276, 288, 303, 322, 331, 353, 365, 415], "ζ = 1": [48, 51, 67, 80, 96, 102, 110, 134, 138, 150, 158, 158, 164, 176, 191, 192, 210, 245, 246, 247, 251, 258, 276, 281, 312, 313, 337, 352, 387, 399]}, "(0, ζ, 0)": {"ζ = 0": [0, 0, 0, 95, 98, 100, 108, 121, 126, 151, 155, 165, 172, 193, 196, 198, 213, 246, 251, 255, 258, 277, 291, 294, 301, 322, 336, 343, 356, 375], "ζ = 1/2*": [103, 107, 116, 128, 128, 132, 140, 152, 154, 171, 172, 179, 198, 204, 206, 210, 211, 237, 239, 264, 265, 276, 280, 282, 292, 311, 320, 320, 347, 347], "ζ = 1": [48, 51, 67, 80, 96, 102, 110, 134, 138, 150, 158, 158, 164, 176, 191, 192, 210, 245, 246, 247, 251, 258, 276, 281, 312, 313, 337, 352, 387, 399]}, "(0, 0, ζ)": {"ζ = 0": [0, 0, 0, 94, 100, 102, 108, 121, 126, 151, 158, 158, 174, 190, 193, 213, 213, 243, 246, 251, 258, 269, 289, 294, 301, 317, 336, 343, 356, 367], "ζ = 1/4*": [28, 37, 50, 90, 95, 108, 112, 123, 132, 134, 158, 167, 172, 191, 193, 201, 223, 244, 246, 250, 258, 266, 278, 290, 296, 327, 342, 348, 354, 367], "ζ = 1/2": [44, 55, 70, 80, 95, 114, 117, 117, 135, 138, 161, 168, 171, 191, 192, 192, 224, 245, 247, 249, 258, 258, 274, 292, 292, 333, 345, 351, 358, 366]}}, "density_of_states": {"bin_width_cm-1": 25, "percent_of_modes": [0, 1, 2, 5, 10, 10, 10, 10, 8, 9, 11, 8, 6, 6, 4, 1, 0]}, "mean_frequency_cm-1": 212, "mean_frequency_by_element_cm-1": {"Sc": 204, "Se": 150, "S": 230}, "debye_temperature_of_the_mean_frequency_K": 406, "widest_gap_cm-1": 0, "zero_point_energy_meV_per_atom": 39.4, "vibrational_free_energy_meV_per_atom": {"50 K": 39, "100 K": 37, "200 K": 23, "298 K": -2, "600 K": -118, "1000 K": -330}, "vibrational_entropy_J_per_K_mol_atoms": {"50 K": 1.8, "100 K": 7.6, "200 K": 19.3, "298 K": 27.9, "600 K": 44.5, "1000 K": 57.0}, "isochoric_heat_capacity_J_per_K_mol_atoms": {"50 K": 4.5, "100 K": 12.7, "200 K": 20.3, "298 K": 22.6, "600 K": 24.3, "1000 K": 24.7}, "isochoric_specific_heat_at_298_K_J_per_g_K": 0.54, "mean_on_site_force_constant_N_per_m": {"Sc": 129, "Se": 114, "S": 113}, "rms_displacement_along_one_axis_at_298_K_Å": {"Sc": 0.091, "Se": 0.079, "S": 0.095}, "rms_displacement_along_one_axis_at_0_K_Å": {"Sc": 0.048, "Se": 0.04, "S": 0.053}, "rms_displacement_by_axis_at_298_K_Å": {"Sc": {"a": 0.09, "b": 0.083, "c": 0.097}, "Se": {"a": 0.081, "b": 0.076, "c": 0.081}, "S": {"a": 0.098, "b": 0.088, "c": 0.096}}}, "structure": {"cell": {"a": 16.132, "b": 3.732, "c": 7.65, "beta": 105.49}, "sites": [["Sc", "4i", 0.1809, 0, 0.1175], ["Sc", "4i", 0.495, 0, 0.7297], ["Se", "2a", 0, 0, 0], ["S", "2c", 0, 0, 0.5], ["S", "4i", 0.3386, 0, 0.1343], ["S", "4i", 0.3379, 0, 0.674]], "relaxed_in": "r²SCAN", "starting_structure": "a calculated one from the Alexandria database"}, "ground_state": {"method": "r²SCAN", "program": "dft", "energy_above_hull_meV_per_atom": 95, "magnetic_order": "none"}, "notes_on_the_results": {"notes": ["The zone's boundary is listed only where a wave doubles the cell. The softest mode there has 62% of its kinetic energy on S and 38% on Sc. S moves furthest.", "The spectrum has no gap wider than 6 cm⁻¹.", "The remaining notes are on the crystal's structure and ground state.", "In r²SCAN, a gap as narrow as this crystal's is often half the real one, or less."]}, "run_times": {"this_property": ["r²SCAN single point, 90 runs: from 13 s (10 atoms, 288 k-points) to 70 s (20 atoms, 144 k-points) on 16 vCPUs (AMD EPYC), summing to 54 min.", "r²SCAN DFPT permittivity and Born charges with their ground state (10 atoms, 200 k-points, further k-points of its own for the field's response): 59 s on 16 vCPUs (AMD EPYC).", "phonopy, phonon spectrum and thermal properties from given force constants (10 atoms): 4 s on 4 vCPUs (AMD EPYC).", "phonopy, phonon density of states from given force constants (10 atoms): 3 s on 4 vCPUs (AMD EPYC).", "phonopy, phonon dispersion from given force constants (10 atoms): 2 s on 4 vCPUs (AMD EPYC).", "Together these used 15 vCPU-hours."]}}